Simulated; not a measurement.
{"formula": "CoCl2", "space_group": "R-3m", "property": "refractive index and optical absorption", "method": {"name": "r²SCAN+U+rVV10 by independent particles, moved to HSE06's gap, without excitons, local fields, phonons or spin–orbit coupling", "program": "dft", "known_error": "We have no test on magnets, and in our tests on 54 other crystals with direct gaps over 1.2 eV, it missed the refractive index measured below the gap by 3% on average."}, "notes": ["In a magnet one shift for all transitions is crude, and those within an ion's own shell, which colour many such crystals, are missing. Local fields would lower the index and the absorption most for light polarised perpendicular to its layers. In our tests on four layered semiconductors, that index less the one within the layers was 0.2 to 0.6 too high, so a large birefringence may be half the real one, and a small one many times too small or of the wrong sign.", "The onsets share the error of HSE06's gap. In our tests on 44 magnetic insulators of 3d metals, HSE06 missed the measured gap, mostly an edge of absorption, by 0.7 eV on average, and was usually too wide.", "The remaining notes are on the crystal's structure and ground state.", "In our tests on five chlorides and bromides, the gap in r²SCAN with a U was up to 1.5 eV too narrow.", "r²SCAN+U+rVV10 can choose the wrong magnetic order, or give one to a crystal that really has none."], "structure": {"cell": {"a": 3.555, "c": 17.174}, "sites": [["Co", "3a", 0, 0, 0], ["Cl", "6c", 0, 0, 0.2559]], "relaxed_in": "r²SCAN+U+rVV10 (U = 2.3 eV on Co)", "starting_structure": "a measured one from the Crystallography Open Database"}, "values": {"refractive_index_at_long_wavelengths": 1.88, "electronic_permittivity": 3.54, "refractive_index_at_589_nm": 1.92, "refractive_index_at_589_nm_by_polarisation": {"across c": 1.94, "along c": 1.87}, "birefringence_at_long_wavelengths": 0.065, "birefringence_at_589_nm": 0.071, "abbe_number": 35, "onset_of_direct_absorption_at_1_per_μm_eV": 4.54, "onset_above_band_gap_eV": 0.31, "onset_of_direct_absorption_at_10_per_μm_eV": 5.26, "direct_absorption_at_589_nm_per_μm": 0, "efficiency_of_an_ideal_solar_cell_0.5_μm_thick_by_direct_absorption_percent": 0.0}, "measured": ["Measured: refractive index 1.51 (at 630 nm)."], "ground_state": {"method": "r²SCAN+U+rVV10", "program": "dft", "energy_above_hull_meV_per_atom": 0, "magnetic_order": "antiferromagnetic"}, "notes_on_the_results": {"notes": ["Every transition is moved up by 1.04 eV, which makes the least direct gap 4.25 eV, as in HSE06. The band gap in HSE06 is 4.23 eV, and without phonons nothing is absorbed between the two.", "The transition across r²SCAN+U+rVV10's least direct gap is forbidden or nearly so: its Kane energy 2|p|²/m is under 0.01 eV. The first transition at that point whose mean Kane energy is 1 eV or more lies 1.76 eV higher.", "Up to 11 eV, the mean ε₂, smoothed, has peaks of 0.71 at 4.8 eV, 2.2 at 6.0 eV, 2.3 at 7.1 eV and 6.6 at 9.4 eV."]}, "run_times": {"this_property": ["HSE06 single point with band energies (6 atoms, 49 k-points, bands at 4 k-points, spin-polarised): 11 s on 16 vCPUs (AMD EPYC).", "r²SCAN+U+rVV10 single point with independent-particle optics, 2 runs (6 atoms, 392 k-points, spin-polarised): 20 s (1 k-point for the optics, 22 empty bands) and 2.8 min (35 empty bands) on 4 vCPUs (AMD EPYC).", "Together these used 16 vCPU-minutes."]}}